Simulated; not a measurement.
{"formula": "C8H9NO2", "space_group": "P2_1/c", "property": "orbital make-up of the electronic states", "method": {"name": "r²SCAN+rVV10, with Löwdin's projections of the states", "program": "our DFT code", "known_error": "In our tests on 61 crystals, our DFT code and VASP agreed within 0.05 eV on a centre and 1 point on a share nine times in ten, but another choice of orbitals often changes a share by 10 to 60% of itself, and typically moves a centre by 0.1 eV, or by 0.3 for an early metal's d and 0.7 for a metal's p."}, "notes": ["Our DFT code projects the states on free atoms' orbitals, made orthogonal by Löwdin's method, and our own script averages over energy, so counts and shares are approximate.", "A shell's centre is the mean energy of the middle 80% of its filled states, over all its element's atoms, and its marks are the means around their 10% and 90% points. Its count includes its share of the bonds, so a formally empty shell has one too.", "Energies are from the valence-band top, and states are counted down to −12 eV. A shell may have gaps between its marks, so its centre is a mean and needn't be a level. Weight in a distant band can pull a mark far out, and the centre too.", "The shares of the highest filled and the lowest empty state are means over any states that are degenerate with them. Those within 0.3 eV can differ, since a flatter band nearby can outweigh that state.", "The rest of the states lies in shells that aren't named, such as most elements' outer s, or in no orbital, as between the atoms.", "The remaining notes are on the crystal's structure and ground state.", "In a crystal of molecules, the gap in r²SCAN+rVV10 was typically 35 to 45% narrower than by G₀W₀ in our tests."], "caution": "Some of these results are doubtful; see the notes after them.", "structure": {"cell": {"a": 13.095, "b": 3.741, "c": 13.995, "beta": 92.03}, "sites": [["C", "4e", 0.0936, 0.1756, 0.3287], ["C", "4e", 0.1955, 0.1832, 0.8455], ["C", "4e", 0.226, 0.024, 0.9331], ["C", "4e", 0.2663, 0.2063, 0.7731], ["C", "4e", 0.3254, 0.6038, 0.4493], ["C", "4e", 0.3546, 0.734, 0.0441], ["C", "4e", 0.3647, 0.0787, 0.7879], ["C", "4e", 0.3934, 0.5733, 0.3757], ["H", "4e", 0.0759, 0.0374, 0.2617], ["H", "4e", 0.0929, 0.0981, 0.9815], ["H", "4e", 0.1132, 0.6601, 0.0869], ["H", "4e", 0.2418, 0.1711, 0.2058], ["H", "4e", 0.301, 0.5247, 0.0635], ["H", "4e", 0.3539, 0.568, 0.6016], ["H", "4e", 0.4196, 0.0958, 0.7319], ["H", "4e", 0.4311, 0.6191, 0.0431], ["H", "4e", 0.4704, 0.6747, 0.3875], ["O", "4e", 0.0678, 0.5666, 0.135], ["O", "4e", 0.16, 0.5035, 0.5053], ["N", "4e", 0.0256, 0.2158, 0.3918]], "relaxed_in": "r²SCAN+rVV10", "starting_structure": "a measured one from the Crystallography Open Database"}, "values": {"filled_shells": {"C 2p": {"electrons_per_atom": 2.8, "centre_eV": -5.13, "lower_mark_eV": -9.6, "upper_mark_eV": -1.2}, "H 1s": {"electrons_per_atom": 0.6, "centre_eV": -6.07, "lower_mark_eV": -10.1, "upper_mark_eV": -3.3}, "O 2p": {"electrons_per_atom": 4.6, "centre_eV": -5.31, "lower_mark_eV": -9.6, "upper_mark_eV": -1.4}, "N 2p": {"electrons_per_atom": 3.2, "centre_eV": -4.91, "lower_mark_eV": -9.2, "upper_mark_eV": -1.1}}, "shares_within_0.3_eV_of_the_valence_band_top_percent": {"C 2p": 67, "O 2p": 24, "N 2p": 8, "H 1s": 1, "the rest": 1}, "shares_within_0.3_eV_of_the_conduction_band_bottom_percent": {"C 2p": 64, "N 2p": 25, "O 2p": 7, "H 1s": 1, "the rest": 4}, "shares_of_the_highest_filled_state_percent": {"C 2p": 67, "O 2p": 24, "N 2p": 8, "the rest": 1}, "shares_of_the_lowest_empty_state_percent": {"C 2p": 63, "N 2p": 25, "O 2p": 7, "H 1s": 1, "the rest": 4}}, "ground_state": {"method": "r²SCAN+rVV10", "program": "our DFT code", "energy_above_hull_meV_per_atom": 250, "magnetic_order": "none"}, "notes_on_the_results": {"notes": ["What a shell has below the lowest energy that is counted, as in the 2s bands of N, O and F, is left out, so its count can be short. That limit may run through a band here, so the marks and centres of H 1s may depend on it.", "The remaining notes are on the crystal's structure and ground state.", "Its volume ends 9% smaller than in the measured structure from which it began. The calculation leaves out thermal and zero-point expansion.", "Another structure of this formula, one from the Materials Project in space group P2_1/c too, made of separate C₈H₉O₂N molecules whose atoms are bonded differently, lies 101 meV per atom below the crystal."]}, "run_times": {"this_property": ["Our DFT code, r²SCAN+rVV10 single point with density of states (80 atoms, 63 k-points, 300-point k-mesh for the density of states): 4.5 min on 16 vCPUs (Intel Xeon)."]}}